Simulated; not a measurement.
{"formula": "NiCo5O12", "space_group": "P-1", "property": "band gap", "method": {"name": "HSE06, without phonons or spin–orbit coupling", "program": "dft", "known_error": "In our tests on 44 magnetic insulators of 3d metals, HSE06 missed the measured gap, mostly an edge of absorption, by 0.7 eV on average, and was usually too wide."}, "notes": ["If this gap lies between the filled and the empty d levels of Ni, HSE06 may overstate it, since in pyrite it sets such levels over 1 eV farther apart than GW does (Zhang and Jiang, 2021, Front. Chem. 9, 747972).", "The remaining notes are on the crystal's structure and ground state.", "The crystal's structure is within 0.1 Å of space group C2/m.", "r²SCAN+U+rVV10 can choose the wrong magnetic order, or give one to a crystal that really has none.", "With a U, an order of the d orbitals can distort a crystal far more than it really does."], "values": {"band_gap_eV": 2.13, "gap_type": null, "least_direct_gap_eV": null, "sizes_of_the_largest_moments_within_atomic_spheres_μB": {"Co": 1.03}}, "structure": {"cell": {"a": 4.837, "b": 4.837, "c": 8.832, "alpha": 79.57, "beta": 84.75, "gamma": 60.48}, "sites": [["Ni", "1a", 0, 0, 0], ["Co", "1g", 0, 0.5, 0.5], ["Co", "2i", 0.3335, 0.3335, 0], ["Co", "2i", 0.3333, 0.8334, 0.5], ["O", "2i", 0.0002, 0.8689, 0.3927], ["O", "2i", 0.0005, 0.7025, 0.8932], ["O", "2i", 0.3302, 0.6339, 0.1076], ["O", "2i", 0.3331, 0.0351, 0.8932], ["O", "2i", 0.333, 0.4645, 0.6074], ["O", "2i", 0.3336, 0.2022, 0.3926]], "relaxed_in": "r²SCAN+U+rVV10 (U = 2.4 eV on Ni and 2.3 eV on Co)", "starting_structure": "a calculated one from the Materials Project"}, "ground_state": {"method": "r²SCAN+U+rVV10", "program": "dft", "energy_above_hull_meV_per_atom": 193, "band_gap_eV": 1.33, "magnetic_order": "antiferromagnetic"}, "notes_on_the_results": {"notes": ["Whether the gap is direct is left open, since the calculated cell, of 36 atoms, is nearly 6 copies of a smaller one, whose bands it folds together.", "The remaining notes are on the crystal's structure and ground state.", "The crystal's relaxation began in space group C2/m with 18 atoms in the primitive cell, and didn't keep that symmetry."]}, "run_times": {"this_property": ["HSE06 single point with band energies (36 atoms, 30 k-points, bands at 9 k-points, spin-polarised): 61 s on 32 vCPUs (AMD EPYC)."]}}